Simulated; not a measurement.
{"formula": "ScZrFeSi2", "space_group": "C2/m", "property": "plasma frequency and Fermi velocity", "method": {"name": "r²SCAN", "program": "The DFT code and BoltzTraP2 26.3.1", "known_error": "In our tests on 28 metals, its plasma frequencies missed the measured ones by 13% in the median and were mostly too high, most of all in the magnets Fe and FeSn, at 1.7 and 2.6 times the measured."}, "notes": ["BoltzTraP2 interpolated the bands from 2653 irreducible k-points. The sums over the Fermi surface are at 300 K, without spin–orbit coupling, averaged over magnetic domains. The plasma frequency is Drude's, unscreened. All electrons are taken to have one mean free path λ, which isn't calculated. Correlations that make electrons heavier are left out.", "These are the figures of the magnetic order that is given, and can change much with that order.", "The remaining notes are on the crystal's structure and ground state.", "r²SCAN puts the magnetic metals Cr, Fe and Co too low in energy beside many of their compounds, so one that has been made can seem unstable, most of all where that element is among its competing phases.", "r²SCAN can give a metal moments that are too large, or that the real one lacks, and can choose the wrong order."], "caution": "The crystal's structure or ground state is in some doubt; see the notes after the results.", "structure": {"cell": {"a": 9.917, "b": 3.957, "c": 9.539, "beta": 118.49}, "sites": [["Sc", "4i", 0.1878, 0, 0.1021], ["Zr", "4i", -0.0028, 0, 0.675], ["Fe", "4i", 0.2775, 0, 0.6295], ["Si", "4i", 0.3551, 0, 0.4303], ["Si", "4i", 0.488, 0, 0.1213]], "relaxed_in": "r²SCAN", "starting_structure": "a calculated one from the Open Quantum Materials Database"}, "values": {"plasma_frequency_eV": 1.81, "rms_fermi_velocity_1e5_m_per_s": 2.08, "resistivity_times_mean_free_path_1e-16_ohm_m2": 33.7, "lowest_plasma_frequency_eV": 1.61, "highest_plasma_frequency_eV": 1.93, "resistivity_times_mean_free_path_along_best_axis_1e-16_ohm_m2": 29.4, "resistivity_times_mean_free_path_along_worst_axis_1e-16_ohm_m2": 40.1}, "ground_state": {"method": "r²SCAN", "program": "dft", "energy_above_hull_meV_per_atom": 23, "magnetic_order": "antiferromagnetic"}, "notes_on_the_results": {"notes": ["The plasma frequency is 1.93 eV at 7° from the normal to the bc plane, 1.86 along b and 1.61 at 7° from c, with a root mean square of 1.81. On their own k-mesh, these sums have 0.47 states per eV and atom at the Fermi level.", "The resistivity times λ is 29.4 × 10⁻¹⁶ Ω m² at 16° from the normal to the bc plane, 33.2 along b and 40.1 at 16° from c, with a harmonic mean of 33.7.", "The remaining notes are on the crystal's structure and ground state.", "In its magnetic order, a distortion shifts atoms by up to 0.04 Å, which is averaged out in the structure that is given."]}, "run_times": {"this_property": ["r²SCAN single point with band energies, 13 runs (20 atoms, 288 k-points, spin-polarised): from 83 s (bands at 133 k-points) to 2.6 min (bands at 460 k-points) on 16 vCPUs (AMD EPYC), summing to 24 min.", "BoltzTraP2, band interpolation and Boltzmann transport, 4 runs (20 atoms, 20 bands): from 5 s (133 irreducible k-points) to 40 s (2,653 irreducible k-points) on 4 vCPUs (AMD EPYC), summing to 58 s.", "Together these used 6.4 vCPU-hours."]}}